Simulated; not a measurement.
{"formula": "Na2Cu(CO3)(PO4)", "space_group": "P2_1/m", "property": "Bader charges", "method": {"name": "r²SCAN, with Bader's analysis of the density", "program": "our DFT code", "known_error": "In our tests on over 100 crystals, our DFT code's and VASP's mean charges of an element differed by 0.01 e in the median, and by about 0.3 e at most, in perchlorates, where our DFT code's match a calculation with all the electrons."}, "notes": ["Sites are numbered by element in the order of the structure's list, and are given only where an element's atoms differ by 0.05 e or more.", "A Bader charge is not an oxidation state: in a salt it's usually smaller, and in an alloy it also counts how the atoms share the space.", "Our own script averages the atoms' charges, and gives any maximum of the density on a bond between two like atoms of a non-metal or metalloid to those atoms.", "The remaining notes are on the crystal's structure and ground state.", "r²SCAN can choose the wrong magnetic order, or give one to a crystal that really has none."], "caution": "The crystal's structure or ground state is in some doubt; see the notes after the results.", "values": {"mean_charges_e": {"Na": 0.9, "Cu": 1.47, "C": 2.41, "P": 3.87, "O": -1.36}, "charges_of_unlike_sites_e": {"O1": -1.16, "O2": -1.29, "O3": -1.49, "O4": -1.17, "O5": -1.51, "O6": -1.46}, "mean_basin_volumes_Å3": {"Na": 8.2, "Cu": 8.2, "C": 3.3, "P": 2.8, "O": 15.7}}, "structure": {"cell": {"a": 5.103, "b": 6.376, "c": 8.891, "beta": 91.3}, "sites": [["Na", "4f", 0.2398, 0.0111, 0.2586], ["Cu", "2e", 0.2134, 0.25, 0.8544], ["C", "2e", 0.2737, 0.25, 0.5806], ["P", "2e", 0.7112, 0.25, 0.0748], ["O", "2e", 0.0455, 0.25, 0.6408], ["O", "2e", 0.3088, 0.25, 0.4431], ["O", "2e", 0.408, 0.25, 0.0516], ["O", "2e", 0.465, 0.25, 0.6799], ["O", "2e", 0.839, 0.25, 0.9205], ["O", "4f", 0.2032, 0.5586, 0.8305]], "relaxed_in": "r²SCAN", "starting_structure": "a calculated one from the Materials Project"}, "ground_state": {"method": "r²SCAN", "program": "our DFT code", "energy_above_hull_meV_per_atom": 7, "magnetic_order": "antiferromagnetic"}, "notes_on_the_results": {"notes": ["The basins leave out 3% of the cell, where the density is under 0.001 electrons per bohr³.", "The remaining notes are on the crystal's structure and ground state.", "Without a U, the gap in r²SCAN of a compound with moments on an open d shell can be several times too narrow."]}, "run_times": {"this_property": ["Our DFT code, r²SCAN single point with Bader charges (48 atoms, 60 k-points, spin-polarised): 95 s on 16 vCPUs (Intel Xeon)."]}}